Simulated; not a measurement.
{"material": "amorphous MgSiO₃ on 4H-SiC", "family": "amorphous insulators on GaN and silicon carbide", "design": {"channel": "4H-SiC", "host": "Si", "guest": "Mg", "share": 0.5, "nitrogen": 0}, "what": "one periodic stack of amorphous MgSiO₃ and 4H-SiC(0001), with two interfaces", "formula": "Mg23C120H24O81Si143", "method": "Quenched from the melt with the learned potential PET-MAD, and partly relaxed in r²SCAN with the channel's inner planes held. The barriers use this stack's line-up, HSE06 edges for the channel, and dielectric-dependent PBE0 edges for the vibrating glass. The channel is two mirrored halves, whose backs are capped with hydrogen and face each other across a gap.", "check_against_measurements": {"summary": "Barriers for holes were compared with 18 photoemission values from three groups, mostly of simple oxides on GaN. A change of insulator within one group's values was 0.63 eV off, against 1.03 eV for predicting no change, but among the metal oxides alone it was hardly better than predicting no change. Barriers for electrons failed the same check (1.6 eV off, no better than no change), and oxynitrides, the interface's own dipole and the other properties are unchecked.", "properties": {"barrier for holes": {"bar": "missed, with an error in a change of 0.63 eV, where 0.5 was allowed and predicting no change gives 1.03", "least_change_taken_as_resolved": "0.65 eV"}}, "failed": {"barrier for electrons": "an error in a change of 1.63 eV, against a bar of 0.50 and 1.60 for predicting no change"}}, "caveats": ["The hybrid's gaps of these glasses can miss those of real films by about 2 eV either way. Silica's is 9.9 eV against a measured 8.9 (Afanas'ev and Stesmans, 2000), and MgO's barriers on GaN are 2.3 eV for holes and 0.1 for electrons, against a measured 1.2 and 2.8 (Supardan and colleagues, 2019)."], "caution": "Some of these results are doubtful; see the notes after them.", "against_photoemission": "This very pair wasn't compared. In the check's SiO₂ on 4H-SiC, the insulator's conduction edge over the channel's valence edge is 0.13 eV above one group's measured value, and the barrier for holes is 0.88 eV above one group's measured value. This design may miss by another amount.", "quench_ps": 13.8, "barriers_ev": {"electrons": 1.484, "holes": 3.24}, "r2scan_gap_at_one_k_point_ev": 2.951, "largest_force_left_ev_angstrom": 0.068, "structure_from_learned_potential": {"lattice_angstrom": [[9.228, 5.328, 0.0], [-9.228, 5.328, 0.0], [0.0, 0.0, 46.025]], "sites_fractional": [["Si", 0.0027, 0.5052, 0.5959], ["Si", 0.1692, 0.835, 0.5937], ["Si", 0.9977, 0.9984, 0.5939], ["Si", 0.1711, 0.3388, 0.5952], ["Si", 0.3309, 0.6688, 0.5944], ["Si", 0.3251, 0.1654, 0.5954], ["Si", 0.5027, 0.5036, 0.5946], ["Si", 0.6619, 0.8379, 0.5956], ["Si", 0.4974, 0.0069, 0.5973], ["Si", 0.6624, 0.3316, 0.5978], ["Si", 0.8336, 0.6717, 0.5957], ["Si", 0.8379, 0.171, 0.5959], ["C", 0.1655, 0.6676, 0.5802], ["C", 0.3327, 0.0023, 0.5813], ["C", 0.1611, 0.1672, 0.5811], ["C", 0.3362, 0.5044, 0.5814], ["C", 0.4969, 0.838, 0.5824], ["C", 0.4986, 0.333, 0.5822], ["C", 0.6692, 0.6729, 0.582], ["C", 0.8322, 0.0015, 0.5819], ["C", 0.6687, 0.1696, 0.583], ["C", 0.831, 0.5015, 0.5842], ["C", 0.0001, 0.8337, 0.5818], ["C", 0.0021, 0.3382, 0.5823], ["Si", 0.1666, 0.6665, 0.54], ["Si", 0.3338, 0.0004, 0.5407], ["Si", 0.1655, 0.1667, 0.5405], ["Si", 0.3337, 0.5006, 0.5405], ["Si", 0.4993, 0.8345, 0.541], ["Si", 0.4999, 0.3328, 0.5411], ["Si", 0.6673, 0.668, 0.5407], ["Si", 0.833, 0.0004, 0.5407], ["Si", 0.6668, 0.1673, 0.5414], ["Si", 0.8324, 0.4999, 0.5415], ["Si", 0.9999, 0.8332, 0.5403], ["Si", 0.0003, 0.3343, 0.541], ["C", 0.1667, 0.5, 0.5272], ["C", 0.3333, 0.8333, 0.5272], ["C", 0.1667, 1.0, 0.5272], ["C", 0.3333, 0.3333, 0.5272], ["C", 0.5, 0.6667, 0.5272], ["C", 0.5, 0.1667, 0.5272], ["C", 0.6667, 0.5, 0.5272], ["C", 0.8333, 0.8333, 0.5272], ["C", 0.6667, 1.0, 0.5272], ["C", 0.8333, 0.3333, 0.5272], ["C", 0.0, 0.6667, 0.5272], ["C", 0.0, 0.1667, 0.5272], ["Si", 0.1667, 0.5, 0.486], ["Si", 0.3333, 0.8333, 0.486], ["Si", 0.1667, 1.0, 0.486], ["Si", 0.3333, 0.3333, 0.486], ["Si", 0.5, 0.6667, 0.486], ["Si", 0.5, 0.1667, 0.486], ["Si", 0.6667, 0.5, 0.486], ["Si", 0.8333, 0.8333, 0.486], ["Si", 0.6667, 1.0, 0.486], ["Si", 0.8333, 0.3333, 0.486], ["Si", 0.0, 0.6667, 0.486], ["Si", 0.0, 0.1667, 0.486], ["C", 0.1667, 0.6667, 0.4723], ["C", 0.3333, 0.0, 0.4723], ["C", 0.1667, 0.1667, 0.4723], ["C", 0.3333, 0.5, 0.4723], ["C", 0.5, 0.8333, 0.4723], ["C", 0.5, 0.3333, 0.4723], ["C", 0.6667, 0.6667, 0.4723], ["C", 0.8333, 0.0, 0.4723], ["C", 0.6667, 0.1667, 0.4723], ["C", 0.8333, 0.5, 0.4723], ["C", 0.0, 0.8333, 0.4723], ["C", 0.0, 0.3333, 0.4723], ["Si", 0.1667, 0.6667, 0.4313], ["Si", 0.3333, 0.0, 0.4313], ["Si", 0.1667, 0.1667, 0.4313], ["Si", 0.3333, 0.5, 0.4313], ["Si", 0.5, 0.8333, 0.4313], ["Si", 0.5, 0.3333, 0.4313], ["Si", 0.6667, 0.6667, 0.4313], ["Si", 0.8333, 0.0, 0.4313], ["Si", 0.6667, 0.1667, 0.4313], ["Si", 0.8333, 0.5, 0.4313], ["Si", 0.0, 0.8333, 0.4313], ["Si", 0.0, 0.3333, 0.4313], ["C", 1.0, 0.5, 0.4177], ["C", 0.1667, 0.8333, 0.4177], ["C", 0.0, 0.0, 0.4177], ["C", 0.1667, 0.3333, 0.4177], ["C", 0.3333, 0.6667, 0.4177], ["C", 0.3333, 0.1667, 0.4177], ["C", 0.5, 0.5, 0.4177], ["C", 0.6667, 0.8333, 0.4177], ["C", 0.5, 1.0, 0.4177], ["C", 0.6667, 0.3333, 0.4177], ["C", 0.8333, 0.6667, 0.4177], ["C", 0.8333, 0.1667, 0.4177], ["Si", 1.0, 0.5, 0.3766], ["Si", 0.1667, 0.8333, 0.3766], ["Si", 0.0, 0.0, 0.3766], ["Si", 0.1667, 0.3333, 0.3766], ["Si", 0.3333, 0.6667, 0.3766], ["Si", 0.3333, 0.1667, 0.3766], ["Si", 0.5, 0.5, 0.3766], ["Si", 0.6667, 0.8333, 0.3766], ["Si", 0.5, 1.0, 0.3766], ["Si", 0.6667, 0.3333, 0.3766], ["Si", 0.8333, 0.6667, 0.3766], ["Si", 0.8333, 0.1667, 0.3766], ["C", 0.1667, 0.6667, 0.3629], ["C", 0.3333, 0.0, 0.3629], ["C", 0.1667, 0.1667, 0.3629], ["C", 0.3333, 0.5, 0.3629], ["C", 0.5, 0.8333, 0.3629], ["C", 0.5, 0.3333, 0.3629], ["C", 0.6667, 0.6667, 0.3629], ["C", 0.8333, 0.0, 0.3629], ["C", 0.6667, 0.1667, 0.3629], ["C", 0.8333, 0.5, 0.3629], ["C", 0.0, 0.8333, 0.3629], ["C", 0.0, 0.3333, 0.3629], ["H", 0.1667, 0.6667, 0.3396], ["H", 0.3333, 0.0, 0.3396], ["H", 0.1667, 0.1667, 0.3396], ["H", 0.3333, 0.5, 0.3396], ["H", 0.5, 0.8333, 0.3396], ["H", 0.5, 0.3333, 0.3396], ["H", 0.6667, 0.6667, 0.3396], ["H", 0.8333, 0.0, 0.3396], ["H", 0.6667, 0.1667, 0.3396], ["H", 0.8333, 0.5, 0.3396], ["H", 0.0, 0.8333, 0.3396], ["H", 0.0, 0.3333, 0.3396], ["Si", 0.998, 0.5043, 0.9976], ["Si", 0.1697, 0.8377, 0.0003], ["Si", 0.0061, 0.0038, 0.0023], ["Si", 0.1698, 0.334, 0.9991], ["Si", 0.3373, 0.6689, 0.9962], ["Si", 0.3353, 0.169, 0.0021], ["Si", 0.5023, 0.5065, 0.9975], ["Si", 0.6736, 0.8385, 1.0], ["Si", 0.4997, 0.005, 0.0], ["Si", 0.6702, 0.338, 0.0007], ["Si", 0.8357, 0.6652, 0.0008], ["Si", 0.832, 0.1674, 0.0008], ["C", 0.1692, 0.6685, 0.0111], ["C", 0.3341, 0.0014, 0.0151], ["C", 0.1693, 0.1702, 0.0153], ["C", 0.3353, 0.5037, 0.0124], ["C", 0.5029, 0.8359, 0.0119], ["C", 0.5026, 0.3387, 0.0126], ["C", 0.6694, 0.67, 0.0129], ["C", 0.8376, 0.0035, 0.014], ["C", 0.6672, 0.1697, 0.014], ["C", 0.8357, 0.5012, 0.0147], ["C", 0.0015, 0.8338, 0.0141], ["C", 0.0008, 0.3368, 0.0117], ["Si", 0.1672, 0.6666, 0.0537], ["Si", 0.3333, 0.9998, 0.0553], ["Si", 0.1672, 0.1676, 0.0555], ["Si", 0.3339, 0.5011, 0.0538], ["Si", 0.5, 0.833, 0.0539], ["Si", 0.5005, 0.3348, 0.0544], ["Si", 0.6666, 0.667, 0.0544], ["Si", 0.8339, 0.0005, 0.0551], ["Si", 0.6666, 0.1673, 0.0549], ["Si", 0.8341, 0.5, 0.0551], ["Si", 0.0003, 0.8332, 0.0551], ["Si", 0.0002, 0.3345, 0.0539], ["C", 0.1667, 0.5, 0.0683], ["C", 0.3333, 0.8333, 0.0683], ["C", 0.1667, 1.0, 0.0683], ["C", 0.3333, 0.3333, 0.0683], ["C", 0.5, 0.6667, 0.0683], ["C", 0.5, 0.1667, 0.0683], ["C", 0.6667, 0.5, 0.0683], ["C", 0.8333, 0.8333, 0.0683], ["C", 0.6667, 1.0, 0.0683], ["C", 0.8333, 0.3333, 0.0683], ["C", 0.0, 0.6667, 0.0683], ["C", 0.0, 0.1667, 0.0683], ["Si", 0.1667, 0.5, 0.1094], ["Si", 0.3333, 0.8333, 0.1094], ["Si", 0.1667, 1.0, 0.1094], ["Si", 0.3333, 0.3333, 0.1094], ["Si", 0.5, 0.6667, 0.1094], ["Si", 0.5, 0.1667, 0.1094], ["Si", 0.6667, 0.5, 0.1094], ["Si", 0.8333, 0.8333, 0.1094], ["Si", 0.6667, 1.0, 0.1094], ["Si", 0.8333, 0.3333, 0.1094], ["Si", 0.0, 0.6667, 0.1094], ["Si", 0.0, 0.1667, 0.1094], ["C", 0.1667, 0.6667, 0.1231], ["C", 0.3333, 0.0, 0.1231], ["C", 0.1667, 0.1667, 0.1231], ["C", 0.3333, 0.5, 0.1231], ["C", 0.5, 0.8333, 0.1231], ["C", 0.5, 0.3333, 0.1231], ["C", 0.6667, 0.6667, 0.1231], ["C", 0.8333, 0.0, 0.1231], ["C", 0.6667, 0.1667, 0.1231], ["C", 0.8333, 0.5, 0.1231], ["C", 0.0, 0.8333, 0.1231], ["C", 0.0, 0.3333, 0.1231], ["Si", 0.1667, 0.6667, 0.1641], ["Si", 0.3333, 0.0, 0.1641], ["Si", 0.1667, 0.1667, 0.1641], ["Si", 0.3333, 0.5, 0.1641], ["Si", 0.5, 0.8333, 0.1641], ["Si", 0.5, 0.3333, 0.1641], ["Si", 0.6667, 0.6667, 0.1641], ["Si", 0.8333, 0.0, 0.1641], ["Si", 0.6667, 0.1667, 0.1641], ["Si", 0.8333, 0.5, 0.1641], ["Si", 0.0, 0.8333, 0.1641], ["Si", 0.0, 0.3333, 0.1641], ["C", 1.0, 0.5, 0.1777], ["C", 0.1667, 0.8333, 0.1777], ["C", 0.0, 0.0, 0.1777], ["C", 0.1667, 0.3333, 0.1777], ["C", 0.3333, 0.6667, 0.1777], ["C", 0.3333, 0.1667, 0.1777], ["C", 0.5, 0.5, 0.1777], ["C", 0.6667, 0.8333, 0.1777], ["C", 0.5, 1.0, 0.1777], ["C", 0.6667, 0.3333, 0.1777], ["C", 0.8333, 0.6667, 0.1777], ["C", 0.8333, 0.1667, 0.1777], ["Si", 1.0, 0.5, 0.2188], ["Si", 0.1667, 0.8333, 0.2188], ["Si", 0.0, 0.0, 0.2188], ["Si", 0.1667, 0.3333, 0.2188], ["Si", 0.3333, 0.6667, 0.2188], ["Si", 0.3333, 0.1667, 0.2188], ["Si", 0.5, 0.5, 0.2188], ["Si", 0.6667, 0.8333, 0.2188], ["Si", 0.5, 1.0, 0.2188], ["Si", 0.6667, 0.3333, 0.2188], ["Si", 0.8333, 0.6667, 0.2188], ["Si", 0.8333, 0.1667, 0.2188], ["C", 0.1667, 0.6667, 0.2325], ["C", 0.3333, 0.0, 0.2325], ["C", 0.1667, 0.1667, 0.2325], ["C", 0.3333, 0.5, 0.2325], ["C", 0.5, 0.8333, 0.2325], ["C", 0.5, 0.3333, 0.2325], ["C", 0.6667, 0.6667, 0.2325], ["C", 0.8333, 0.0, 0.2325], ["C", 0.6667, 0.1667, 0.2325], ["C", 0.8333, 0.5, 0.2325], ["C", 0.0, 0.8333, 0.2325], ["C", 0.0, 0.3333, 0.2325], ["H", 0.1667, 0.6667, 0.2558], ["H", 0.3333, 0.0, 0.2558], ["H", 0.1667, 0.1667, 0.2558], ["H", 0.3333, 0.5, 0.2558], ["H", 0.5, 0.8333, 0.2558], ["H", 0.5, 0.3333, 0.2558], ["H", 0.6667, 0.6667, 0.2558], ["H", 0.8333, 0.0, 0.2558], ["H", 0.6667, 0.1667, 0.2558], ["H", 0.8333, 0.5, 0.2558], ["H", 0.0, 0.8333, 0.2558], ["H", 0.0, 0.3333, 0.2558], ["O", 0.4653, 0.7813, 0.8807], ["Si", 0.7602, 0.0058, 0.943], ["Si", 0.6321, 0.8358, 0.6662], ["Si", 0.2195, 0.905, 0.8349], ["Mg", 0.4184, 0.8576, 0.9369], ["O", 0.261, 0.9522, 0.8008], ["O", 0.9605, 0.3083, 0.7115], ["O", 0.913, 0.7222, 0.7918], ["O", 0.6118, 0.5606, 0.8065], ["O", 0.8366, 0.6872, 0.6337], ["O", 0.5602, 0.3014, 0.8086], ["O", 0.7835, 0.0815, 0.8511], ["O", 0.7943, 0.8496, 0.6736], ["Mg", 0.4027, 0.2317, 0.8396], ["Mg", 0.9401, 0.9568, 0.7056], ["O", 0.6286, 0.9055, 0.7498], ["Mg", 0.6835, 0.1361, 0.6536], ["O", 0.8885, 0.0509, 0.9202], ["Si", 0.299, 0.7492, 0.8783], ["Si", 0.8089, 0.5431, 0.7255], ["O", 0.6154, 0.7166, 0.8496], ["Si", 0.1757, 0.0097, 0.9529], ["O", 0.4599, 0.365, 0.7342], ["O", 0.7447, 0.5425, 0.9196], ["O", 0.6391, 0.9779, 0.6814], ["O", 0.2254, 0.447, 0.6878], ["O", 0.2913, 0.8497, 0.9035], ["Mg", 0.627, 0.1769, 0.936], ["O", 0.9069, 0.9933, 0.7452], ["O", 0.4156, 0.5901, 0.7491], ["Mg", 0.331, 0.6538, 0.6968], ["Mg", 0.3252, 0.0496, 0.8966], ["Mg", 0.6126, 0.2087, 0.7787], ["O", 0.8306, 0.6431, 0.9657], ["O", 0.6522, 0.8502, 0.6307], ["Si", 0.7919, 0.0333, 0.7597], ["O", 0.4993, 0.031, 0.6324], ["O", 0.7729, 0.1747, 0.7483], ["O", 0.3665, 0.5549, 0.8265], ["Mg", 0.7509, 0.9845, 0.887], ["Si", 0.1115, 0.3084, 0.7062], ["O", 0.0296, 0.0087, 0.9665], ["Mg", 0.0277, 0.1745, 0.6487], ["O", 0.9752, 0.5112, 0.9617], ["O", 0.8299, 0.0552, 0.794], ["O", 0.8115, 0.1445, 0.9652], ["Mg", 0.3292, 0.4824, 0.9385], ["Si", 0.3009, 0.922, 0.767], ["Mg", 0.4538, 0.8643, 0.8142], ["O", 0.2603, 0.2955, 0.8418], ["O", 0.8529, 0.1719, 0.6316], ["O", 0.1809, 0.5802, 0.8801], ["O", 0.1765, 0.3261, 0.9643], ["Si", 0.3536, 0.4143, 0.7508], ["O", 0.3076, 0.8182, 0.8447], ["O", 0.4949, 0.0158, 0.9652], ["O", 0.1652, 0.8158, 0.6293], ["Si", 0.462, 0.7636, 0.7566], ["Si", 0.5208, 0.3315, 0.7042], ["O", 0.0524, 0.7904, 0.841], ["O", 0.5633, 0.4066, 0.8575], ["Mg", 0.0331, 0.4428, 0.9098], ["O", 0.9844, 0.9791, 0.631], ["O", 0.8359, 0.2943, 0.8101], ["O", 0.6897, 0.7815, 0.9034], ["O", 0.4466, 0.3471, 0.675], ["Si", 0.5523, 0.69, 0.8833], ["O", 0.3305, 0.3648, 0.7848], ["Mg", 0.091, 0.7514, 0.7085], ["Si", 0.7632, 0.1186, 0.8191], ["Si", 0.5412, 0.6512, 0.8185], ["Mg", 0.0849, 0.1809, 0.931], ["O", 0.5292, 0.1837, 0.6971], ["O", 0.0464, 0.5784, 0.8108], ["O", 0.6556, 0.326, 0.6343], ["O", 0.0581, 0.1553, 0.6893], ["O", 0.0247, 0.5324, 0.6316], ["O", 0.3995, 0.7986, 0.7258], ["Si", 0.1707, 0.678, 0.6442], ["Si", 0.9197, 0.838, 0.6537], ["O", 0.5424, 0.7616, 0.7945], ["Si", 0.8924, 0.3612, 0.7376], ["O", 0.4399, 0.5358, 0.897], ["O", 0.6874, 0.4781, 0.6988], ["O", 0.2842, 0.0442, 0.8549], ["O", 0.5973, 0.0602, 0.809], ["Mg", 0.2592, 0.4291, 0.8745], ["O", 0.1821, 0.342, 0.6302], ["O", 0.9541, 0.5346, 0.7181], ["O", 0.4475, 0.0597, 0.7549], ["O", 0.5024, 0.6814, 0.6757], ["O", 0.3436, 0.6719, 0.9602], ["O", 0.1721, 0.0486, 0.9198], ["O", 0.3476, 0.7978, 0.7769], ["O", 0.0252, 0.8546, 0.6799], ["Mg", 0.6511, 0.4929, 0.6543], ["O", 0.5163, 0.1931, 0.905], ["O", 0.686, 0.3483, 0.9648], ["O", 0.2996, 0.1509, 0.6294], ["O", 0.1542, 0.3571, 0.9099], ["O", 0.1042, 0.3648, 0.8103], ["O", 0.5084, 0.5258, 0.9623], ["O", 0.7485, 0.3922, 0.7464], ["Mg", 0.6896, 0.6692, 0.9389], ["O", 0.3083, 0.666, 0.6302], ["Si", 0.996, 0.4177, 0.7993], ["Mg", 0.5435, 0.0136, 0.7195], ["Mg", 0.3578, 0.4622, 0.6567], ["Si", 0.8178, 0.4859, 0.9442], ["O", 0.8131, 0.5322, 0.835], ["Mg", 0.6539, 0.3829, 0.8925], ["Si", 0.9531, 0.6588, 0.8184], ["O", 0.1732, 0.8628, 0.9643], ["O", 0.0048, 0.4226, 0.7644], ["O", 0.16, 0.8707, 0.7462], ["O", 0.3182, 0.1501, 0.9668], ["O", 0.7011, 0.8554, 0.9634], ["O", 0.86, 0.7098, 0.7295], ["Mg", 0.44, 0.1658, 0.655], ["Mg", 0.9647, 0.8466, 0.7611], ["O", 0.6304, 0.9928, 0.9225], ["Si", 0.2625, 0.3881, 0.8145], ["Si", 0.6437, 0.4516, 0.8264], ["O", 0.8302, 0.3727, 0.9186], ["O", 0.1926, 0.7023, 0.6782], ["O", 0.1942, 0.3193, 0.7367], ["O", 0.5172, 0.5169, 0.6294]]}, "structure_after_r2scan": {"lattice_angstrom": [[9.228, 5.328, 0.0], [-9.228, 5.328, 0.0], [0.0, 0.0, 46.025]], "sites_fractional": [["Si", 0.0018, 0.5027, 0.5958], ["Si", 0.1686, 0.8328, 0.5939], ["Si", 0.9971, 0.9951, 0.594], ["Si", 0.1697, 0.3361, 0.5953], ["Si", 0.3307, 0.6666, 0.5944], ["Si", 0.3249, 0.1636, 0.5954], ["Si", 0.5019, 0.5004, 0.5949], ["Si", 0.6614, 0.8347, 0.5956], ["Si", 0.4968, 0.0037, 0.597], ["Si", 0.6618, 0.3286, 0.5977], ["Si", 0.8325, 0.6685, 0.5956], ["Si", 0.8366, 0.168, 0.5961], ["C", 0.1653, 0.6658, 0.5802], ["C", 0.332, 0.0003, 0.5814], ["C", 0.1605, 0.1648, 0.5812], ["C", 0.3355, 0.502, 0.5817], ["C", 0.4968, 0.8354, 0.5824], ["C", 0.4981, 0.3309, 0.5822], ["C", 0.668, 0.6701, 0.5821], ["C", 0.8316, 0.9988, 0.5821], ["C", 0.668, 0.1669, 0.583], ["C", 0.8305, 0.4992, 0.5841], ["C", 0.9997, 0.8311, 0.5818], ["C", 0.0009, 0.3359, 0.5824], ["Si", 0.1665, 0.6663, 0.5401], ["Si", 0.3336, 1.0, 0.5408], ["Si", 0.1653, 0.1662, 0.5406], ["Si", 0.3336, 0.5002, 0.5407], ["Si", 0.4992, 0.834, 0.541], ["Si", 0.4998, 0.3324, 0.5412], ["Si", 0.6671, 0.6674, 0.5409], ["Si", 0.8329, 1.0, 0.5408], ["Si", 0.6667, 0.1668, 0.5414], ["Si", 0.8323, 0.4994, 0.5415], ["Si", 0.9998, 0.8328, 0.5404], ["Si", 0.0001, 0.3339, 0.5411], ["C", 0.1667, 0.5, 0.5272], ["C", 0.3333, 0.8333, 0.5272], ["C", 0.1667, 1.0, 0.5272], ["C", 0.3333, 0.3333, 0.5272], ["C", 0.5, 0.6667, 0.5272], ["C", 0.5, 0.1667, 0.5272], ["C", 0.6667, 0.5, 0.5272], ["C", 0.8333, 0.8333, 0.5272], ["C", 0.6667, 1.0, 0.5272], ["C", 0.8333, 0.3333, 0.5272], ["C", 0.0, 0.6667, 0.5272], ["C", 0.0, 0.1667, 0.5272], ["Si", 0.1667, 0.5, 0.486], ["Si", 0.3333, 0.8333, 0.486], ["Si", 0.1667, 1.0, 0.486], ["Si", 0.3333, 0.3333, 0.486], ["Si", 0.5, 0.6667, 0.486], ["Si", 0.5, 0.1667, 0.486], ["Si", 0.6667, 0.5, 0.486], ["Si", 0.8333, 0.8333, 0.486], ["Si", 0.6667, 1.0, 0.486], ["Si", 0.8333, 0.3333, 0.486], ["Si", 0.0, 0.6667, 0.486], ["Si", 0.0, 0.1667, 0.486], ["C", 0.1667, 0.6667, 0.4723], ["C", 0.3333, 0.0, 0.4723], ["C", 0.1667, 0.1667, 0.4723], ["C", 0.3333, 0.5, 0.4723], ["C", 0.5, 0.8333, 0.4723], ["C", 0.5, 0.3333, 0.4723], ["C", 0.6667, 0.6667, 0.4723], ["C", 0.8333, 0.0, 0.4723], ["C", 0.6667, 0.1667, 0.4723], ["C", 0.8333, 0.5, 0.4723], ["C", 0.0, 0.8333, 0.4723], ["C", 0.0, 0.3333, 0.4723], ["Si", 0.1667, 0.6667, 0.4313], ["Si", 0.3333, 0.0, 0.4313], ["Si", 0.1667, 0.1667, 0.4313], ["Si", 0.3333, 0.5, 0.4313], ["Si", 0.5, 0.8333, 0.4313], ["Si", 0.5, 0.3333, 0.4313], ["Si", 0.6667, 0.6667, 0.4313], ["Si", 0.8333, 0.0, 0.4313], ["Si", 0.6667, 0.1667, 0.4313], ["Si", 0.8333, 0.5, 0.4313], ["Si", 0.0, 0.8333, 0.4313], ["Si", 0.0, 0.3333, 0.4313], ["C", 1.0, 0.5, 0.4177], ["C", 0.1667, 0.8333, 0.4177], ["C", 0.0, 0.0, 0.4177], ["C", 0.1667, 0.3333, 0.4177], ["C", 0.3333, 0.6667, 0.4177], ["C", 0.3333, 0.1667, 0.4177], ["C", 0.5, 0.5, 0.4177], ["C", 0.6667, 0.8333, 0.4177], ["C", 0.5, 1.0, 0.4177], ["C", 0.6667, 0.3333, 0.4177], ["C", 0.8333, 0.6667, 0.4177], ["C", 0.8333, 0.1667, 0.4177], ["Si", 1.0, 0.5, 0.3766], ["Si", 0.1667, 0.8333, 0.3766], ["Si", 0.0, 0.0, 0.3766], ["Si", 0.1667, 0.3333, 0.3766], ["Si", 0.3333, 0.6667, 0.3766], ["Si", 0.3333, 0.1667, 0.3766], ["Si", 0.5, 0.5, 0.3766], ["Si", 0.6667, 0.8333, 0.3766], ["Si", 0.5, 1.0, 0.3766], ["Si", 0.6667, 0.3333, 0.3766], ["Si", 0.8333, 0.6667, 0.3766], ["Si", 0.8333, 0.1667, 0.3766], ["C", 0.1667, 0.6667, 0.3629], ["C", 0.3333, 0.0, 0.3629], ["C", 0.1667, 0.1667, 0.3629], ["C", 0.3333, 0.5, 0.3629], ["C", 0.5, 0.8333, 0.3629], ["C", 0.5, 0.3333, 0.3629], ["C", 0.6667, 0.6667, 0.3629], ["C", 0.8333, 0.0, 0.3629], ["C", 0.6667, 0.1667, 0.3629], ["C", 0.8333, 0.5, 0.3629], ["C", 0.0, 0.8333, 0.3629], ["C", 0.0, 0.3333, 0.3629], ["H", 0.1667, 0.6667, 0.3396], ["H", 0.3333, 0.0, 0.3396], ["H", 0.1667, 0.1667, 0.3396], ["H", 0.3333, 0.5, 0.3396], ["H", 0.5, 0.8333, 0.3396], ["H", 0.5, 0.3333, 0.3396], ["H", 0.6667, 0.6667, 0.3396], ["H", 0.8333, 0.0, 0.3396], ["H", 0.6667, 0.1667, 0.3396], ["H", 0.8333, 0.5, 0.3396], ["H", 0.0, 0.8333, 0.3396], ["H", 0.0, 0.3333, 0.3396], ["Si", 0.9968, 0.5019, 0.9978], ["Si", 0.1688, 0.8353, 0.0006], ["Si", 0.0056, 0.0017, 0.0022], ["Si", 0.1686, 0.3318, 0.9994], ["Si", 0.3358, 0.6661, 0.9967], ["Si", 0.3339, 0.1666, 0.002], ["Si", 0.5012, 0.504, 0.9977], ["Si", 0.6725, 0.8361, 0.0002], ["Si", 0.499, 0.003, 0.0002], ["Si", 0.6691, 0.3355, 0.0008], ["Si", 0.8344, 0.6629, 0.0007], ["Si", 0.831, 0.1649, 0.0008], ["C", 0.1681, 0.6665, 0.0113], ["C", 0.3335, 0.9997, 0.0151], ["C", 0.1685, 0.1683, 0.0153], ["C", 0.3343, 0.5014, 0.0126], ["C", 0.5023, 0.8341, 0.012], ["C", 0.5015, 0.3363, 0.0126], ["C", 0.6687, 0.6681, 0.0129], ["C", 0.8371, 0.0016, 0.0139], ["C", 0.6668, 0.1679, 0.014], ["C", 0.8346, 0.4993, 0.0147], ["C", 0.0004, 0.8316, 0.014], ["C", 0.9997, 0.3346, 0.0117], ["Si", 0.1669, 0.6662, 0.0537], ["Si", 0.3332, 0.9996, 0.0552], ["Si", 0.167, 0.1672, 0.0554], ["Si", 0.3337, 0.5006, 0.0538], ["Si", 0.4999, 0.8327, 0.0539], ["Si", 0.5001, 0.3342, 0.0543], ["Si", 0.6665, 0.6667, 0.0543], ["Si", 0.834, 0.0002, 0.055], ["Si", 0.6665, 0.167, 0.0548], ["Si", 0.8338, 0.4996, 0.055], ["Si", 1.0, 0.8327, 0.0549], ["Si", 0.9998, 0.334, 0.0539], ["C", 0.1667, 0.5, 0.0683], ["C", 0.3333, 0.8333, 0.0683], ["C", 0.1667, 1.0, 0.0683], ["C", 0.3333, 0.3333, 0.0683], ["C", 0.5, 0.6667, 0.0683], ["C", 0.5, 0.1667, 0.0683], ["C", 0.6667, 0.5, 0.0683], ["C", 0.8333, 0.8333, 0.0683], ["C", 0.6667, 1.0, 0.0683], ["C", 0.8333, 0.3333, 0.0683], ["C", 0.0, 0.6667, 0.0683], ["C", 0.0, 0.1667, 0.0683], ["Si", 0.1667, 0.5, 0.1094], ["Si", 0.3333, 0.8333, 0.1094], ["Si", 0.1667, 1.0, 0.1094], ["Si", 0.3333, 0.3333, 0.1094], ["Si", 0.5, 0.6667, 0.1094], ["Si", 0.5, 0.1667, 0.1094], ["Si", 0.6667, 0.5, 0.1094], ["Si", 0.8333, 0.8333, 0.1094], ["Si", 0.6667, 1.0, 0.1094], ["Si", 0.8333, 0.3333, 0.1094], ["Si", 0.0, 0.6667, 0.1094], ["Si", 0.0, 0.1667, 0.1094], ["C", 0.1667, 0.6667, 0.1231], ["C", 0.3333, 0.0, 0.1231], ["C", 0.1667, 0.1667, 0.1231], ["C", 0.3333, 0.5, 0.1231], ["C", 0.5, 0.8333, 0.1231], ["C", 0.5, 0.3333, 0.1231], ["C", 0.6667, 0.6667, 0.1231], ["C", 0.8333, 0.0, 0.1231], ["C", 0.6667, 0.1667, 0.1231], ["C", 0.8333, 0.5, 0.1231], ["C", 0.0, 0.8333, 0.1231], ["C", 0.0, 0.3333, 0.1231], ["Si", 0.1667, 0.6667, 0.1641], ["Si", 0.3333, 0.0, 0.1641], ["Si", 0.1667, 0.1667, 0.1641], ["Si", 0.3333, 0.5, 0.1641], ["Si", 0.5, 0.8333, 0.1641], ["Si", 0.5, 0.3333, 0.1641], ["Si", 0.6667, 0.6667, 0.1641], ["Si", 0.8333, 0.0, 0.1641], ["Si", 0.6667, 0.1667, 0.1641], ["Si", 0.8333, 0.5, 0.1641], ["Si", 0.0, 0.8333, 0.1641], ["Si", 0.0, 0.3333, 0.1641], ["C", 1.0, 0.5, 0.1777], ["C", 0.1667, 0.8333, 0.1777], ["C", 0.0, 0.0, 0.1777], ["C", 0.1667, 0.3333, 0.1777], ["C", 0.3333, 0.6667, 0.1777], ["C", 0.3333, 0.1667, 0.1777], ["C", 0.5, 0.5, 0.1777], ["C", 0.6667, 0.8333, 0.1777], ["C", 0.5, 1.0, 0.1777], ["C", 0.6667, 0.3333, 0.1777], ["C", 0.8333, 0.6667, 0.1777], ["C", 0.8333, 0.1667, 0.1777], ["Si", 1.0, 0.5, 0.2188], ["Si", 0.1667, 0.8333, 0.2188], ["Si", 0.0, 0.0, 0.2188], ["Si", 0.1667, 0.3333, 0.2188], ["Si", 0.3333, 0.6667, 0.2188], ["Si", 0.3333, 0.1667, 0.2188], ["Si", 0.5, 0.5, 0.2188], ["Si", 0.6667, 0.8333, 0.2188], ["Si", 0.5, 1.0, 0.2188], ["Si", 0.6667, 0.3333, 0.2188], ["Si", 0.8333, 0.6667, 0.2188], ["Si", 0.8333, 0.1667, 0.2188], ["C", 0.1667, 0.6667, 0.2325], ["C", 0.3333, 0.0, 0.2325], ["C", 0.1667, 0.1667, 0.2325], ["C", 0.3333, 0.5, 0.2325], ["C", 0.5, 0.8333, 0.2325], ["C", 0.5, 0.3333, 0.2325], ["C", 0.6667, 0.6667, 0.2325], ["C", 0.8333, 0.0, 0.2325], ["C", 0.6667, 0.1667, 0.2325], ["C", 0.8333, 0.5, 0.2325], ["C", 0.0, 0.8333, 0.2325], ["C", 0.0, 0.3333, 0.2325], ["H", 0.1667, 0.6667, 0.2558], ["H", 0.3333, 0.0, 0.2558], ["H", 0.1667, 0.1667, 0.2558], ["H", 0.3333, 0.5, 0.2558], ["H", 0.5, 0.8333, 0.2558], ["H", 0.5, 0.3333, 0.2558], ["H", 0.6667, 0.6667, 0.2558], ["H", 0.8333, 0.0, 0.2558], ["H", 0.6667, 0.1667, 0.2558], ["H", 0.8333, 0.5, 0.2558], ["H", 0.0, 0.8333, 0.2558], ["H", 0.0, 0.3333, 0.2558], ["O", 0.4695, 0.7697, 0.874], ["Si", 0.7582, 0.0004, 0.9431], ["Si", 0.6319, 0.8257, 0.666], ["Si", 0.2112, 0.8873, 0.8341], ["Mg", 0.4167, 0.8516, 0.9381], ["O", 0.2532, 0.9346, 0.8], ["O", 0.9589, 0.2838, 0.7117], ["O", 0.9016, 0.6999, 0.7911], ["O", 0.6039, 0.5316, 0.8049], ["O", 0.8361, 0.6818, 0.6335], ["O", 0.556, 0.2749, 0.8094], ["O", 0.7958, 0.0741, 0.8511], ["O", 0.7954, 0.8433, 0.6736], ["Mg", 0.3958, 0.2122, 0.8394], ["Mg", 0.9451, 0.9503, 0.705], ["O", 0.6293, 0.8857, 0.75], ["Mg", 0.6802, 0.1268, 0.654], ["O", 0.8874, 0.0439, 0.9206], ["Si", 0.3026, 0.7381, 0.877], ["Si", 0.8092, 0.5198, 0.7255], ["O", 0.6219, 0.6897, 0.8487], ["Si", 0.1753, 0.0042, 0.9528], ["O", 0.4599, 0.3453, 0.7353], ["O", 0.7403, 0.5343, 0.9196], ["O", 0.6352, 0.9655, 0.6814], ["O", 0.2253, 0.4359, 0.6881], ["O", 0.3029, 0.8402, 0.9028], ["Mg", 0.6256, 0.1714, 0.9362], ["O", 0.9071, 0.9738, 0.745], ["O", 0.4172, 0.57, 0.7509], ["Mg", 0.3306, 0.6433, 0.6957], ["Mg", 0.323, 0.0358, 0.8963], ["Mg", 0.6119, 0.185, 0.7795], ["O", 0.8283, 0.639, 0.9655], ["O", 0.6517, 0.8437, 0.6308], ["Si", 0.792, 0.0132, 0.7597], ["O", 0.4981, 0.0245, 0.6323], ["O", 0.7738, 0.1549, 0.7487], ["O", 0.3678, 0.5386, 0.8256], ["Mg", 0.7544, 0.9767, 0.887], ["Si", 0.1145, 0.2948, 0.7061], ["O", 0.0306, 0.0057, 0.9664], ["Mg", 0.024, 0.1688, 0.6485], ["O", 0.9737, 0.508, 0.962], ["O", 0.8318, 0.0363, 0.794], ["O", 0.8083, 0.1393, 0.9651], ["Mg", 0.3274, 0.4774, 0.9391], ["Si", 0.3004, 0.9012, 0.7673], ["Mg", 0.4551, 0.8404, 0.8162], ["O", 0.2564, 0.28, 0.8426], ["O", 0.85, 0.167, 0.6318], ["O", 0.1834, 0.5706, 0.8804], ["O", 0.175, 0.3232, 0.9646], ["Si", 0.3528, 0.3945, 0.7516], ["O", 0.2975, 0.8003, 0.8437], ["O", 0.4945, 0.0125, 0.9653], ["O", 0.1649, 0.8127, 0.6296], ["Si", 0.4627, 0.7442, 0.7574], ["Si", 0.5183, 0.3138, 0.7047], ["O", 0.0437, 0.7732, 0.84], ["O", 0.556, 0.3884, 0.857], ["Mg", 0.0327, 0.4364, 0.9103], ["O", 0.9835, 0.9735, 0.6311], ["O", 0.8322, 0.2748, 0.8087], ["O", 0.6869, 0.7734, 0.9025], ["O", 0.4449, 0.3347, 0.6759], ["Si", 0.5543, 0.6783, 0.8814], ["O", 0.3198, 0.3383, 0.7852], ["Mg", 0.0837, 0.7331, 0.7085], ["Si", 0.7658, 0.101, 0.8189], ["Si", 0.543, 0.6295, 0.8176], ["Mg", 0.0837, 0.1739, 0.9319], ["O", 0.525, 0.166, 0.697], ["O", 0.0392, 0.5608, 0.8099], ["O", 0.6543, 0.3202, 0.6341], ["O", 0.0655, 0.1449, 0.6883], ["O", 0.0238, 0.5289, 0.6316], ["O", 0.3979, 0.777, 0.7268], ["Si", 0.1699, 0.6738, 0.644], ["Si", 0.9202, 0.8314, 0.6534], ["O", 0.5468, 0.7448, 0.7946], ["Si", 0.893, 0.3398, 0.7377], ["O", 0.4388, 0.5298, 0.8968], ["O", 0.686, 0.4577, 0.6993], ["O", 0.2754, 0.0249, 0.8547], ["O", 0.5977, 0.0368, 0.81], ["Mg", 0.2569, 0.4158, 0.8749], ["O", 0.1785, 0.3369, 0.6303], ["O", 0.9522, 0.5088, 0.7173], ["O", 0.4475, 0.0386, 0.7552], ["O", 0.5043, 0.6706, 0.6758], ["O", 0.3411, 0.667, 0.9607], ["O", 0.1717, 0.0389, 0.9196], ["O", 0.3493, 0.7799, 0.7781], ["O", 0.0234, 0.8436, 0.6798], ["Mg", 0.6477, 0.4823, 0.6547], ["O", 0.5121, 0.1835, 0.9052], ["O", 0.6848, 0.3441, 0.9649], ["O", 0.3005, 0.1513, 0.6295], ["O", 0.1522, 0.3482, 0.9103], ["O", 0.1015, 0.352, 0.8121], ["O", 0.5066, 0.5222, 0.9624], ["O", 0.7504, 0.3727, 0.7471], ["Mg", 0.6866, 0.663, 0.9388], ["O", 0.3086, 0.6648, 0.6302], ["Si", 0.9936, 0.4006, 0.7989], ["Mg", 0.5396, 0.993, 0.7196], ["Mg", 0.3534, 0.4427, 0.6566], ["Si", 0.8162, 0.4809, 0.9444], ["O", 0.8074, 0.512, 0.8348], ["Mg", 0.6465, 0.3742, 0.8928], ["Si", 0.9452, 0.6399, 0.8177], ["O", 0.1731, 0.8583, 0.9644], ["O", 0.0085, 0.4036, 0.7641], ["O", 0.1603, 0.8491, 0.7461], ["O", 0.3159, 0.1461, 0.9667], ["O", 0.6998, 0.8509, 0.9634], ["O", 0.8659, 0.6879, 0.7291], ["Mg", 0.4366, 0.1538, 0.6546], ["Mg", 0.9655, 0.8269, 0.7606], ["O", 0.6281, 0.9845, 0.9223], ["Si", 0.2587, 0.3707, 0.8149], ["Si", 0.6382, 0.4282, 0.8261], ["O", 0.829, 0.3667, 0.919], ["O", 0.1912, 0.6935, 0.6782], ["O", 0.1955, 0.3011, 0.7365], ["O", 0.5154, 0.5078, 0.6297]]}, "definitions": "The barrier for holes is the channel's valence edge less the insulator's, and that for electrons is the insulator's conduction edge less the channel's. By our own rule, the glass's valence edge passes over one filled level for every 20 anions, which in oxides usually puts it 0.2 to 0.7 eV under the highest, and with nitrogen can put it further. Its conduction edge passes over up to as many empty levels that are spread over fewer than ten atoms.", "notes_on_the_results": {"known_limit": "Against 12 measured cases on GaN and SiC, ten of this method's conduction edges were within about 0.8 eV, as often high as low. MgO's was about 3 eV too low, and that of an oxide of Al and Ti 1.5 eV too high. So a change in the barrier for electrons between insulators was no better than predicting none. "}, "run_times": ["r²SCAN and HSE06 on the channel's crystal (8 atoms): 8 s on 16 vCPUs (Intel Xeon).", "melt, quench and vibrations of the glass with PET-MAD, 6 runs (120 atoms): 3,242 to 4,259 s each on 4 vCPUs (AMD EPYC).", "r²SCAN relaxation of the glass in the DFT code, 6 runs (120 atoms): 161 to 710 s each on 16 vCPUs (Intel Xeon).", "levels of the glass in the DFT code, once with HSE06 and twice with dielectric-dependent PBE0, 6 runs (120 atoms): 285 to 844 s each on 16 vCPUs (AMD EPYC, Intel Xeon).", "melt and quench of the insulator on the channel with PET-MAD, 10 runs (295 atoms): 718 to 3,267 s each on 16 vCPUs (AMD EPYC, Intel Xeon).", "r²SCAN relaxation of the stack in the DFT code, 10 runs (391 atoms): 131 to 776 s each on 16 vCPUs (AMD EPYC, Intel Xeon)."]}